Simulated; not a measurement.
{"film": "amorphous Ga–Zn oxide (Ga:Zn = 1:5)", "defect": "an oxygen vacancy", "series": "Oxygen vacancies in amorphous Ga–Zn oxide (Ga:Zn = 1:5), from site to site", "method": "Plane-wave PAW DFT in our DFT code, at the one k-point (¼, ¼, ¼) and at the film's own fixed lattice. r²SCAN found the structures, with the middle of a smooth cutoff at 330 eV in the searches and then at 540 eV. HSE06, DD-PBE0 and HISS are single points at those structures, at 510 eV. DD-PBE0 has 1/ε∞ = 0.288 of exact exchange, by the film's calculated ε∞, and HISS is a double range-separated hybrid. An even number of electrons was relaxed without spin, and then tested for a lower magnetic state in r²SCAN, but in the hybrids only at saddles with a narrow gap. \"HSE06, relaxed\" is no single point, but has each structure converged again in HSE06. At each charge DFT relaxed starting structures about the site, and for a full shell that stayed there a learned potential proposed more. The lowest form at the site was taken, which needn't be the lowest in the cell. Where hops were searched, it then settled, step by step, into any lower minimum that it reaches with its electrons kept, either over less than 0.2 eV or, if that minimum is no hop away, by a way no higher than its lowest hop. Values are for the settled form unless they say otherwise. A vacancy lies at that O site of the perfect film which is left over when all O are matched to those by the least movement, so it can move while trapped electrons stay on some of the same metals. An ionised one often settles at another site, and its main level then includes that move. Annealing, which wasn't done, would let an ionised one find lower sites and the glass close up further about it, and so raise its levels. A formation energy has the Fermi level at the conduction edge, counts O from ½O₂ and H from ½H₂ at rest, and has Kumagai and Oba's correction for a charge's images. A level (q/q′) is the Fermi level at which those charges tie. Levels are counted from the same method's conduction edge in the perfect cell, with its atoms at rest, so a negative one is in the gap and a positive one in the band. That edge is at Γ, from a 2×2×2 mesh. Electrons that spread over more than a quarter of the atoms are the band's, and give no value. Atoms' shares and charges, lengths and harmonic wavenumbers are r²SCAN's. A free energy adds the ideal gas and three modes for each atom that comes or goes, and no other change in the film's vibrations or edges. To see whether the glass itself had relaxed, each full shell's form was undone, with any missing O put back in the best of up to 25 holes. A form one hop away wasn't, and may include such a gain. It's the end of one of the lowest few hops, and others may end lower. In, Ga and Zn count as bonded to O within 2.65, 2.35 and 2.5 Å, and to H within 2.45, 2.2 and 2.25. A bond to O is broken or made if it passes that by 0.15 Å on both sides. Coordinates are in Å from the O, the vacant site, the H or the middle of two H.", "film's_making": "The film is modelled by 7 cubic, periodic and stoichiometric cells of 150 atoms, with no surface and no hydrogen of their own. A learned potential cooled each from a melt, at 30 K/ps from 1,900 to 700 K, at no pressure. Most compositions were cooled more slowly, but those like this one then tend to crystallise. 1 more of this film's cells was dropped for beginning to crystallise. r²SCAN relaxed the cells to zero pressure, though a cube keeps a shear stress of about 1 GPa, and aged them: it put a vacancy (neutral, and +2) or a proton at each O, or a hydride beside each metal atom, relaxed, undid that and relaxed again, and kept any form that was over 0.04 eV lower with no O–O or metal–metal bond. A wider search can still find lower ones. A sputtered or ALD film isn't made so, and its structure may differ.", "known_errors": "At 34 sites r²SCAN's search was repeated with twice the effort and another seed. Of their 60 forms, 49 kept their energy within 0.05 eV. Seven came out lower, by up to 0.4 eV (about 30% of r²SCAN's gap), and four higher, by up to 0.75. Forms in five compositions were relaxed again in cells eight times as large, in r²SCAN at the lower cutoff and with no new search. Some bare vacancies then gave their electrons to the band, and fell by 0.4 to 1.5 eV (30% of r²SCAN's gap or more), so the small cell can hold forms that a film wouldn't. They were all three neutral ones whose filled level lay within 0.3 eV of the conduction edge, three of 13 from there to 0.7, and seven of nine at +1 within 0.6, but none of 13 deeper forms. With electrons kept at the defect, 39 levels moved by 0.05 eV (root mean square; 4% of that gap), and 81 formation energies by 0.06, but 20 others, in which more than five atoms move over 0.5 Å, by 0.18 (15%). At the same structures, 16 r²SCAN levels differed in VASP by 0.04 eV, and 40 formation energies by 0.07 (root mean squares; 3 and 5% of the gap). From each method's conduction edge, 29 levels lay on average 0.57 eV higher in r²SCAN than in the RPA with G₀W₀'s edge, and 0.40 higher in HSE06 (19 and 14% of G₀W₀'s gap). DD-PBE0's and HISS's differed from the RPA's by 2 and 5% of it (root mean squares), though their gaps are 17% wider. Where the ionised vacancy barely stays at its site, how far it settles depends on the search. ", "lab_check": "We found no measured thermodynamic level or formation energy of this defect in an amorphous film, so those and their trends with composition are unchecked. In crystalline ZnO, each method makes the vacancy deep, with no stable +1 charge, as is observed. Its filled level's depth there was 32% (1.0 eV) less than its absorption peak's energy in HSE06, which misses our bar of 0.8 eV, and 9 to 11% less in DD-PBE0 and HISS. With no bar set, 53 neutral vacancies' filled levels in amorphous InGaZnO₄ were compared with the mean optical depths of states in two sorts of transistor, which were put down to vacancies only by comparison with DFT. On average HSE06's were 17 and 31% too shallow, DD-PBE0's 36 and 13% too deep, and HISS's within 15%. HSE06's gap of amorphous InGaZnO₄ is 21% under measured ones, and DD-PBE0's and HISS's are 8 to 9% over.", "cell": {"atoms": "Ga12 Zn60 O78", "side_Å": 12.43, "film's_density_g/cm³": 5.27}, "site": "cell 2, site 72 (GaZn2), an O that was chosen at random, apart from its cell's others", "that_O_in_the_perfect_film": {"its_metals_(and_how_many_O_each_has)": "Ga at 1.85 Å (4 O), Zn at 1.91 Å (4 O), Zn at 1.93 Å (4 O)", "Bader_charge_e": -1.29, "electron's_potential_energy_over_the_mean_at_O_eV": 0.21, "atoms_within_3.5_Å_xyz": "O 0.00 0.00 0.00; Ga -0.20 -0.95 1.57; Zn -0.47 -1.00 -1.55; Zn 1.76 0.80 0.02; O 1.40 -1.90 1.57; O -0.34 0.41 2.83; O 1.25 2.60 0.51; O -1.70 -1.96 1.62; O 0.84 -2.43 -1.84; Zn -1.70 1.61 2.16; Ga -0.27 3.19 -0.24; O -1.04 0.04 -3.09; Zn 2.12 -2.48 -0.46; O 2.85 0.65 -1.60; O -1.93 2.84 0.52"}, "cell's_gap_eV": {"r²SCAN": 1.29, "HSE06": 2.49, "DD-PBE0": 3.56, "HISS": 3.38, "HSE06, relaxed": 2.52}, "calculated_static_permittivity_in_the_correction": 11.1, "charges": [{"charge": "+2", "starting_structures": "27, of which 4 went to another place or bonding", "film's_change": {"furthest_move": "O by 1.44 Å", "move_over_0.5_Å": "1 O and 3 Zn", "bonds_broken": "3 Zn–O", "bonds_made": "1 Zn–O"}, "atoms_within_3.5_Å_xyz": "O -1.27 -1.28 0.43; Zn -0.65 -1.13 -1.49; Ga -0.14 -1.01 1.76; Zn 2.34 0.97 0.07; O 1.19 2.42 0.39; O 1.42 -1.88 1.67; O -0.44 0.35 2.89; O 0.89 -2.25 -1.74; O -1.07 0.04 -2.96; Zn -1.74 1.62 2.14; Ga -0.29 3.20 -0.30; Zn 2.23 -2.49 -0.52; O -1.93 2.83 0.50; O 3.00 0.61 -1.66", "formation_energy_eV": {"r²SCAN": 4.9, "HSE06": 5.35, "DD-PBE0": 6.3, "HISS": 6.29, "HSE06, relaxed": 5.35}, "of_which_the_images'_correction_in_r²SCAN_eV": 0.56, "a_lower_form_one_hop_away": {"hop": "the vacancy moves", "barrier_in_r²SCAN_eV": 0.24, "formation_energy_eV": {"r²SCAN": 3.81, "HSE06": 4.18, "DD-PBE0": 5.12, "HISS": 5.06, "HSE06, relaxed": 4.19}}}, {"charge": "+1", "starting_structures": "4, of which 1 gave electrons to the conduction band", "trapped_electrons": {"of_the_highest_filled_level": "Ga with 3 O has 16% (and gains 0.41 e), Zn with 3 O has 13% (and gains 0.20 e), Zn with 3 O has 12% (and gains 0.19 e)", "closest_of_those_metals": "Ga–Zn at 2.94 Å, against 3.05 in the perfect film"}, "film's_change": {"furthest_move": "O by 0.26 Å"}, "trapped_electrons'_Kohn–Sham_level_eV": {"r²SCAN": -1.16, "HSE06": -1.94, "DD-PBE0": -2.92, "HISS": -2.57, "HSE06, relaxed": -1.75}, "formation_energy_eV": {"r²SCAN": 4.68, "HSE06": 4.86, "DD-PBE0": 5.38, "HISS": 5.58, "HSE06, relaxed": 4.85}, "of_which_the_images'_correction_in_r²SCAN_eV": 0.15}, {"charge": "0", "starting_structures": "27", "trapped_electrons": {"of_the_highest_filled_level": "Zn with 3 O has 10% (and gains 0.36 e), Zn with 3 O has 10% (and gains 0.33 e), Ga with 3 O has 10% (and gains 0.57 e)", "closest_of_those_metals": "Zn–Ga at 2.60 Å, against 3.05 in the perfect film"}, "film's_change": {"furthest_move": "Zn by 0.35 Å"}, "atoms_within_3.5_Å_xyz": "Ga -0.13 -0.85 1.30; Zn 1.49 0.61 -0.13; Zn -0.34 -0.94 -1.38; O 1.14 2.43 0.38; O -0.28 0.43 2.70; O 1.40 -1.93 1.51; O -1.67 -1.81 1.52; O -0.96 0.05 -2.96; O 0.89 -2.42 -1.83; Zn -1.71 1.62 2.20; O 2.76 0.60 -1.61; Ga -0.32 3.24 -0.27; Zn 2.15 -2.54 -0.45; O -1.88 -2.28 -1.72; O -1.96 2.84 0.53", "trapped_electrons'_Kohn–Sham_level_eV": {"r²SCAN": -1.17, "HSE06": -2.02, "DD-PBE0": -3.0, "HISS": -2.65, "HSE06, relaxed": -1.95}, "formation_energy_eV": {"r²SCAN": 3.78, "HSE06": 3.64, "DD-PBE0": 3.73, "HISS": 4.08, "HSE06, relaxed": 3.63}}], "level_(+2/0)_from_the_conduction_edge_eV": {"r²SCAN": -0.56, "HSE06": -0.86, "DD-PBE0": -1.29, "HISS": -1.11, "HSE06, relaxed": -0.86}, "that_level_with_the_lower_forms_one_hop_away_eV": {"r²SCAN": -0.02, "HSE06": -0.27, "DD-PBE0": -0.7, "HISS": -0.49, "HSE06, relaxed": -0.28}, "stable_charge_at_the_conduction_edge,_before_any_hop": {"r²SCAN": "0", "HSE06": "0", "DD-PBE0": "0", "HISS": "0", "HSE06, relaxed": "0"}, "those_methods_agree_on_it": true, "levels_with_every_charge_at_the_chosen_site_eV": {"(+2/+1)": {"r²SCAN": -0.22, "HSE06": -0.49, "DD-PBE0": -0.92, "HISS": -0.71, "HSE06, relaxed": -0.5}, "(+1/0)": {"r²SCAN": -0.9, "HSE06": -1.22, "DD-PBE0": -1.66, "HISS": -1.5, "HSE06, relaxed": -1.22}}, "correlation_energy_U_there,_the_second_electron's_level_less_the_first's_eV": {"r²SCAN": -0.68, "HSE06": -0.73, "DD-PBE0": -0.74, "HISS": -0.79, "HSE06, relaxed": -0.72}, "notes": ["At charge +1, the program warns of unconfirmed_state in HSE06, DD-PBE0, HISS and relaxed HSE06."], "note_on_the_runs": "A run of rough relaxations has up to four, with the time of all and the steps of the longest.", "run_times": ["rough r²SCAN relaxations of a search, in our DFT code, 28 runs (149 to 150 atoms): 45 to 4,008 s each on 4 vCPUs (AMD EPYC, Intel Xeon).", "relaxations with a learned potential, and not DFT, 2 runs (149 atoms): 4 to 5 s each on one shared H100.", "r²SCAN relaxation and single point, in our DFT code, 4 runs (149 to 150 atoms): 119 to 328 s each on 8 vCPUs (AMD EPYC, Intel Xeon).", "single points in HSE06, DD-PBE0, HISS, with the search for lower states, in our DFT code, 4 runs (149 to 150 atoms): 37 to 151 s each on one H100.", "HSE06 relaxation and single point, in our DFT code, 4 runs (149 to 150 atoms): 20 to 65 s each on one H100.", "the molecule O₂ in each method, in our DFT code (2 atoms): 270 s on 8 vCPUs (AMD EPYC).", "r²SCAN force constants by finite differences, in our DFT code (150 atoms): 138 s on 8 vCPUs (AMD EPYC).", "single points in r²SCAN, HSE06, DD-PBE0, HISS, with the search for lower states, in our DFT code (150 atoms): 101 s on one H100.", "single points in HSE06, with the search for lower states, in our DFT code (150 atoms): 35 s on one H100."]}